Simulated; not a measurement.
{"stack_from_the_bottom_up": "CuAl(010) | about 7.5 Cl atoms per nm² | CuAl(010)", "subject": "The electrical resistance and the adhesion of a join that holds foreign atoms, such as an etch, a precursor or the air leaves, as at the floor of a via in a chip's wiring.", "series": ["Conductors on both sides of about 7.5 Cl atoms per nm² (what changes is the conductor)", "About 7.5 foreign atoms per nm² between two crystals of CuAl(010) (what changes is their element)"], "method": {"structure": "Plane-wave PAW r²SCAN in our DFT code, at 0 K, with a smooth cutoff centred on 450 eV and no spin–orbit coupling. The slab has 113 atoms and 67 Å², with vacuum beyond it and a dipole correction. Its crystals share one plane lattice, at which each bulk was relaxed along the normal. Each lead's outer planes keep that bulk's spacing, and the upper ones move as one block. The rest was relaxed with 12 k-points in the plane and 0.2 eV of Gaussian smearing, without spin.", "search": "The learned potentials PET-MAD-XS and PET-MAD proposed forms, in 2,970 relaxations and short anneals. Those varied each crystal's translation and twin, the foreign atoms' places, those of a compound's unlike atoms, and the number of each lead's atoms at its face (by whole formula units), which come from or go to its bulk. The first, independent searches ended 0.03, 0.04, 0.07 and 0.19 J/m² over PET-MAD's lowest, and others went on from their forms, so a lower one may well exist. r²SCAN relaxed 14 forms, and the lowest that kept both leads' crystals whole is given. The faces, their orientation and the repeat were chosen, and the foreign atoms were kept at the join and from forming a gas's molecules, so their loss wasn't tried.", "resistance": "Landauer transmission at zero bias between two semi-infinite perfect crystals, from plane-wave PAW DFT in our DFT code, in r²SCAN, PBEsol and LAK (the meta-GGA of Lebeda, Aschebrock and Kümmel), all on one structure. The junction's potential comes from a slab of 213 atoms, with about 15 Å or more of each crystal, k-points that span 38 Å or more, a Gaussian smearing of 0.1 eV and no search for lower electronic states. Each crystal's potential comes from a bulk run of its own. The plane waves fade out smoothly around 450 eV in r²SCAN, 390 eV in PBEsol and 570 eV in LAK. The conductance per area, G, is averaged over the electrons' energies at 300 K, with the atoms at rest, and is summed over 72 inequivalent k-points in r²SCAN, on a fixed mesh of 14×10. With G₁ and G₂ the perfect crystals' ballistic conductances, the specific resistance is 1/G − (1/G₁ + 1/G₂)/2, a formula that takes the arriving electrons' directions to be randomised. 1 fΩ m² is 10⁻¹⁵ Ω m².", "adhesion": "The work of separation is the least that was found for a cut at the join, with the foreign atoms free to take any place on either face, so a fast crack may need more. The leads' atoms only relax after each such move, though that can rebuild a face. None comes from or goes to the bulk on parting, so the faces keep any vacancies of the join. The potentials relaxed 865 partings, and r²SCAN their best 6. Those came from two independent searches, whose works differed by 0.02 J/m². They tried other places for the foreign atoms only in cuts that ran among them or within about a plane of the nearest, though then from any depth, and only relaxed the other cuts. Each half keeps the stack's plane lattice, and was shaken and relaxed by r²SCAN, with no other search for reconstructions. The energies are single points with 28 k-points and 0.15 eV of smearing, extrapolated to none, each with a search for lower electronic states, which tries other magnetic orders in r²SCAN only. PBEsol and RPBE use r²SCAN's structures, scaled evenly to their own mean volume of the two leads."}, "checks_and_errors": {"resistance": "This method missed its lab check. On sharp joins of 27 pairs of elemental metals, the main method differed from the resistances measured in cold, mostly sputtered multilayers by a factor of 1.8 on average, with 16 too high, and several off by over threefold. A magnet counted by a quarter of the sum of its two spins' resistances. Without the 4 pairs that mix most in those samples the mean factor was 1.6. Where two pairs' measurements differ by over 75%, it ordered them rightly 83% of the time. Through a layer of h-BN it was many orders of magnitude under the one measurement, whose transferred sheet may not have been in clean contact. We found no usable measurement for a conducting liner, a residue or a compound's join. As a second code, SIESTA with TBtrans repeated 88 of our smaller junctions in PBEsol, on the same structures and by the same formula. Of those, 53 had a liner or residue, and 81 were drawn at random. It gave no result on 2 more. It hadn't finished 2 more. Our DFT code's whole resistance differed from SIESTA's by a median 1.9%, and by at most 17%.", "adhesion": "Works of adhesion missed our lab check, on 12 similar pairs, nearly all with Cu. Clean cells at 0 K differed from the measurements, most of which were made hot, by 99% of their size on average (10 too high).", "our_tests_of_these_stacks": "In 12 stacks, longer leads with refined k-points moved the resistance by under 4%, but by 9% through graphene. In eight, denser k-points moved the work by under 1%. The structure is far less sure. Nearly tied forms have differed twofold in resistance. In ten such joins a repeat of 1.6 to 2 times the area, with nearly the same amount, changed the resistance by a median 11% and by up to 33%. It changed the work by a median 11% and by up to 43%, except that the weakest join's doubled. Those changes include any misses of the searches. In 12 drawn at random, a search of twice the effort from another seed ended over 0.01 J/m² lower twice and higher twice, by up to 0.09 J/m² (about 4% of a typical work). ", "limits": "A join with foreign atoms is in the lowest form that was found with the conductors' faces free to rearrange, and not as a process would leave it. Leads of one conductor are aligned or twinned, so their clean join has no ordinary grain boundary and little or no resistance, whereas two conductors' has its own. The repeat is too small for wide islands. Semilocal functionals can make an oxide or a halide conduct too well."}, "layers_in_r²SCAN": {"lower CuAl": {"crystal": "space group C2/m", "axes_of_its_indices_A": [12.0, 4.1, 6.9], "surface_cells": 1, "principal_strains_in_the_plane_percent": [0.0, 0.0], "strain_along_the_normal_percent": 0.0}, "Cl": {"atoms": {"Cl": 5}, "atoms_per_nm2": 7.4, "range_of_their_heights_A": 0.41}, "upper CuAl": {"crystal": "space group C2/m", "axes_of_its_indices_A": [12.0, 4.1, 6.9], "surface_cells": 1, "principal_strains_in_the_plane_percent": [0.0, 0.0], "strain_along_the_normal_percent": 0.0, "least_angle_between_its_closest_rows_and_those_of_the_crystal_below_deg": 0}, "the_conductor's_atoms_at_the_join_beyond_two_perfect_faces": 8}, "resistance": {"by_method": {"r²SCAN": {"specific_resistance_fOhm_m2": 23.7, "conductance_per_fOhm_m2": 0.03951, "perfect_crystal's_ballistic_conductance_per_fOhm_m2": 0.627, "percent_of_channels_reflected": 93.7, "change_in_the_resistance_on_every_other_k_point_percent": 4.2}, "PBEsol": {"specific_resistance_fOhm_m2": 18.7, "conductance_per_fOhm_m2": 0.04945, "perfect_crystal's_ballistic_conductance_per_fOhm_m2": 0.636, "percent_of_channels_reflected": 92.2, "change_in_the_resistance_on_every_other_k_point_percent": 4.3}, "LAK": {"specific_resistance_fOhm_m2": 26.3, "conductance_per_fOhm_m2": 0.03588, "perfect_crystal's_ballistic_conductance_per_fOhm_m2": 0.625, "percent_of_channels_reflected": 94.3, "change_in_the_resistance_on_every_other_k_point_percent": 4.4}}, "range_across_methods_as_percent_of_their_mean": 33.3, "what_it_adds_to_a_via_of_10_by_10_nm_in_r²SCAN_ohm": 237}, "adhesion": {"the weakest cut": {"work_of_separation_J_m2": {"r²SCAN": 0.12, "PBEsol": 0.13, "RPBE": -0.07}, "Cl_atoms_on_each_half": {"lower": 4, "upper": 1}, "outer_layers_of_each_relaxed_half_ending_at_its_face": {"lower": "7 Cu + 3 Al / 2 Al / 2 Al / 4 Cl", "upper": "6 Al + 5 Cu / 1 Al / 1 Cl"}, "work_functions_of_the_parted_faces_in_r²SCAN_eV": {"lower half": 4.98, "upper half": 5.32}}}, "other_low_forms": [{"r²SCAN_energy_over_the_given_form_J_m2": 0.028, "r²SCAN_specific_resistance_fOhm_m2": 26.3}, {"r²SCAN_energy_over_the_given_form_J_m2": 0.034, "r²SCAN_specific_resistance_fOhm_m2": 24.7}], "with_copper_for_comparison": {"Cu(111) | about 7.5 Cl atoms per nm² | Cu(111)": {"specific_resistance_fOhm_m2": {"r²SCAN": 3.69, "PBEsol": 2.92, "LAK": 4.34}, "work_of_separation_J_m2": {"r²SCAN": 0.26, "PBEsol": 0.26, "RPBE": -0.12}}}, "bonds_and_charges_in_r²SCAN": {"Cl": {"its_atoms": {"Cl": {"atoms": 5}}, "their_neighbours": {"Cl-Al": {"shortest_A": 2.16, "within_2.68_A": {"for_each_atom": 1.8, "mean_A": 2.32}}, "Cl-Cl": {"shortest_A": 3.27}, "Cl-Cu": {"shortest_A": 3.37}}, "the_leads'_atoms_that_it_touches_beyond_that_range": {"Al": {"atoms": 5}}}, "the leads' deeper relaxed planes": {"lower CuAl": {"Cu": {"atoms": 11}, "Al": {"atoms": 10}}, "upper CuAl": {"Cu": {"atoms": 11}, "Al": {"atoms": 10}}}}, "notes": ["From the bottom up, the repeat's layers of atoms around the Cl are 7 Cu + 4 Al / 1 Al / 2 Al / 5 Cl / 2 Al / 5 Al + 5 Cu, with 0.8, 1.3, 1.2, 2.5 and 1.0 Å between their mean heights. One plane there is crossed by no bond of under 2.87 Å between the leads' atoms.", "On parting, 2 Al of the leads moved by over 1 Å (up to 1.4), and the work includes whatever that rebuilding gains.", "A small or negative work, as in r²SCAN, PBEsol and RPBE, is unsure, since these methods have no long-range dispersion and only r²SCAN relaxed the gap. A negative one can mean that the rearranged halves lie lower, or that the faces repel at that gap in that method."], "structure": {"about": "The relaxed slab. Its first 20 atoms and its next 20 are perfect crystal, which the lower and the upper lead continue.", "cell_A": [[6.8544, 0.0, 0.0], [0.0053, 9.8229, 0.0], [0.0, 0.0, 37.0]], "atoms_A": [["Cu", 2.31, 3.843, 8.533], ["Cu", 4.549, 5.98, 8.533], ["Cu", 0.123, 2.378, 8.533], ["Cu", 6.737, 7.444, 8.533], ["Cu", 0.003, 4.911, 8.533], ["Al", 2.619, 1.204, 8.533], ["Al", 4.241, 8.619, 8.533], ["Al", 4.76, 3.381, 8.533], ["Al", 2.099, 6.442, 8.533], ["Al", 0.0, 0.0, 8.533], ["Cu", 5.74, 8.754, 6.5], ["Cu", 1.119, 1.068, 6.5], ["Cu", 3.552, 7.29, 6.5], ["Cu", 3.307, 2.533, 6.5], ["Cu", 3.427, 0.0, 6.5], ["Al", 6.049, 6.115, 6.5], ["Al", 0.811, 3.708, 6.5], ["Al", 1.336, 8.292, 6.5], ["Al", 5.524, 1.531, 6.5], ["Al", 3.43, 4.911, 6.5], ["Al", 2.04, 0.263, 27.757], ["Al", 4.139, 6.705, 27.757], ["Al", 6.8, 3.644, 27.757], ["Al", 6.281, 8.882, 27.757], ["Al", 4.659, 1.467, 27.757], ["Cu", 2.043, 5.175, 27.757], ["Cu", 1.923, 7.708, 27.757], ["Cu", 2.162, 2.641, 27.757], ["Cu", 6.589, 6.243, 27.757], ["Cu", 4.35, 4.106, 27.757], ["Al", 5.47, 5.175, 29.789], ["Al", 0.709, 1.794, 29.789], ["Al", 3.376, 8.555, 29.789], ["Al", 2.851, 3.971, 29.789], ["Al", 1.234, 6.378, 29.789], ["Cu", 5.467, 0.263, 29.789], ["Cu", 5.347, 2.796, 29.789], ["Cu", 5.592, 7.553, 29.789], ["Cu", 3.159, 1.332, 29.789], ["Cu", 0.926, 9.018, 29.789], ["Cu", 5.82, 8.935, 14.749], ["Cu", 1.122, 0.763, 14.716], ["Cu", 3.343, 7.324, 14.592], ["Cu", 3.42, 2.512, 14.682], ["Cu", 2.022, 8.755, 13.002], ["Al", 5.677, 6.488, 14.922], ["Al", 1.095, 3.318, 14.822], ["Al", 1.187, 8.195, 15.515], ["Al", 5.632, 1.547, 14.681], ["Al", 3.396, 4.929, 14.841], ["Cu", 2.318, 3.847, 12.637], ["Cu", 4.56, 5.916, 12.642], ["Cu", 0.151, 2.406, 12.588], ["Cu", 6.734, 7.407, 12.657], ["Cu", 6.846, 4.887, 12.638], ["Al", 2.581, 1.313, 12.659], ["Al", 4.424, 8.517, 12.664], ["Al", 4.741, 3.332, 12.54], ["Al", 2.114, 6.349, 12.458], ["Al", 6.762, 0.041, 12.579], ["Cu", 5.707, 8.754, 10.543], ["Cu", 1.135, 1.094, 10.55], ["Cu", 3.567, 7.289, 10.546], ["Cu", 3.306, 2.508, 10.56], ["Cu", 3.413, 9.805, 10.641], ["Al", 6.038, 6.122, 10.594], ["Al", 0.839, 3.726, 10.575], ["Al", 1.31, 8.301, 10.538], ["Al", 5.529, 1.513, 10.537], ["Al", 3.458, 4.896, 10.562], ["Al", 1.271, 4.08, 21.459], ["Al", 0.988, 1.593, 20.487], ["Al", 3.229, 8.398, 21.543], ["Al", 3.651, 3.355, 20.522], ["Al", 5.463, 0.284, 21.329], ["Cu", 0.068, 1.293, 23.249], ["Cu", 3.215, 5.745, 21.444], ["Cu", 5.518, 7.613, 21.63], ["Cu", 3.124, 1.135, 21.586], ["Cu", 0.934, 9.233, 21.643], ["Al", 2.204, 0.21, 23.699], ["Al", 4.144, 6.756, 23.671], ["Al", 6.773, 3.716, 23.815], ["Al", 6.338, 8.761, 23.678], ["Al", 4.534, 1.673, 23.598], ["Cu", 2.01, 5.197, 23.648], ["Cu", 1.882, 7.674, 23.734], ["Cu", 2.184, 2.68, 23.628], ["Cu", 6.561, 6.234, 23.707], ["Cu", 4.331, 4.215, 23.545], ["Al", 5.419, 5.19, 25.72], ["Al", 0.745, 1.779, 25.736], ["Al", 3.374, 8.563, 25.754], ["Al", 2.877, 3.957, 25.681], ["Al", 1.206, 6.355, 25.73], ["Cu", 5.483, 0.288, 25.649], ["Cu", 5.339, 2.804, 25.744], ["Cu", 5.592, 7.572, 25.736], ["Cu", 3.201, 1.334, 25.733], ["Cu", 0.916, 9.003, 25.752], ["Al", 0.972, 6.762, 21.468], ["Al", 5.588, 5.171, 21.453], ["Cu", 5.665, 4.04, 14.775], ["Cl", 1.817, 7.878, 17.757], ["Cu", 3.466, 0.0, 14.782], ["Al", 3.934, 8.202, 16.811], ["Cu", 5.84, 2.76, 21.546], ["Cl", 3.65, 3.55, 18.172], ["Cl", 4.213, 0.334, 18.054], ["Cl", 5.168, 6.939, 18.05], ["Cu", 1.121, 5.817, 14.695], ["Al", 2.85, 1.78, 16.88], ["Cl", 0.917, 1.567, 18.13]]}, "run_times": ["r²SCAN relaxation of a bulk crystal, in our DFT code (10 atoms): 211 s on 8 vCPUs (AMD EPYC).", "r²SCAN relaxation of the bulk crystals on their common plane lattice, in our DFT code (10 atoms): 296 s on 16 vCPUs (Intel Xeon).", "search for the stack's forms with the learned potentials PET-MAD-XS and PET-MAD, 10 runs (105 to 113 atoms): 1,143 to 3,984 s each on 16 vCPUs (AMD EPYC, Intel Xeon).", "r²SCAN relaxation of the stack, in our DFT code, 14 runs (109 to 115 atoms): 212 to 1,115 s each on 16 vCPUs (Intel Xeon).", "r²SCAN single point of a strained bulk crystal, in our DFT code (10 atoms): 406 s on 16 vCPUs (Intel Xeon).", "r²SCAN single point, in our DFT code, 3 runs (113 atoms): 35 to 55 s each on one H100.", "search for the weakest cut with the learned potentials PET-MAD-XS and PET-MAD, 2 runs (113 atoms): 358 to 713 s each on 16 vCPUs (AMD EPYC).", "r²SCAN relaxation of one of the parted halves, in our DFT code, 12 runs (52 to 61 atoms): 50 to 242 s each on 16 vCPUs (AMD EPYC, AMD EPYC 9755, Intel Xeon).", "r²SCAN single point, in our DFT code, 2 runs (54 to 59 atoms): 722 to 920 s each on 16 vCPUs (Intel Xeon).", "PBEsol relaxation of a bulk crystal, in our DFT code (10 atoms): 85 s on 16 vCPUs (AMD EPYC).", "PBEsol single point, in our DFT code, 2 runs (54 to 59 atoms): 195 to 355 s each on 16 vCPUs (AMD EPYC 9R45, Intel Xeon).", "RPBE relaxation of a bulk crystal, in our DFT code (10 atoms): 83 s on 16 vCPUs (AMD EPYC).", "RPBE single point, in our DFT code, 2 runs (54 to 59 atoms): 257 to 397 s each on 16 vCPUs (AMD EPYC 9755).", "PBEsol single point, in our DFT code (113 atoms): 23 s on one H100.", "RPBE single point, in our DFT code (113 atoms): 23 s on one H100.", "r²SCAN transmission in our DFT code, 3 runs (213 atoms): 67 to 86 s each on one H100.", "PBEsol transmission in our DFT code (213 atoms): 54 s on one H100.", "LAK transmission in our DFT code (213 atoms): 85 s on one H100."]}